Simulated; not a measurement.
{"formula": "Cu2VO3(PO4)", "space_group": "Cm", "property": "Bader charges", "method": {"name": "r²SCAN+U (U = 3 eV on Cu and 1 eV on V), with Bader's analysis of the density", "program": "our DFT code", "known_error": "In our tests on over 100 crystals, our DFT code's and VASP's mean charges of an element differed by 0.01 e in the median, and by about 0.3 e at most, in perchlorates, where our DFT code's match a calculation with all the electrons."}, "notes": ["Sites are numbered by element in the order of the structure's list, and are given only where an element's atoms differ by 0.05 e or more.", "A Bader charge is not an oxidation state: in a salt it's usually smaller, and in an alloy it also counts how the atoms share the space.", "Our own script averages the atoms' charges, and gives any maximum of the density on a bond between two like atoms of a non-metal or metalloid to those atoms.", "The remaining notes are on the crystal's structure and ground state.", "In our tests on ten oxides and oxychlorides of divalent Cu, the gap in r²SCAN with a U missed measured ones by 0.4 eV on average, and was from 1.0 too narrow to 0.4 too wide.", "r²SCAN+U can choose the wrong magnetic order, or give one to a crystal that really has none."], "caution": "The crystal's structure or ground state is in some doubt; see the notes after the results.", "values": {"mean_charges_e": {"Cu": 1.33, "V": 2.33, "P": 3.89, "O": -1.27}, "charges_of_unlike_sites_e": {"O1": -1.07, "O2": -1.4, "O3": -1.44, "O4": -1.49, "O5": -1.0}, "mean_basin_volumes_Å3": {"Cu": 10.5, "V": 7.2, "P": 2.8, "O": 14.3}}, "structure": {"cell": {"a": 7.196, "b": 8.136, "c": 4.819, "beta": 111.37}, "sites": [["Cu", "4b", 0, 0.1844, 0], ["V", "2a", 0.3041, 0, 0.599], ["P", "2a", 0.7054, 0, 0.4124], ["O", "2a", 0.1121, 0, 0.2553], ["O", "2a", 0.5271, 0, 0.5253], ["O", "2a", 0.895, 0, 0.7033], ["O", "4b", 0.1982, 0.3442, 0.2354], ["O", "4b", 0.2937, 0.1659, 0.7965]], "relaxed_in": "r²SCAN+U (U = 3 eV on Cu and 1 eV on V)", "starting_structure": "a calculated one from the Open Quantum Materials Database"}, "ground_state": {"method": "r²SCAN+U", "program": "our DFT code", "energy_above_hull_meV_per_atom": 12, "magnetic_order": "antiferromagnetic"}, "notes_on_the_results": {"notes": ["The remaining notes are on the crystal's structure and ground state.", "The crystal's relaxation moved far from the starting structure."]}, "run_times": {"this_property": ["Our DFT code, r²SCAN+U single point with Bader charges (22 atoms, 144 k-points, spin-polarised): 45 s on 16 vCPUs (AMD EPYC)."]}}